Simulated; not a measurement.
{"material": "amorphous SiO₂/largely crystalline HfO₂ with an oxide layer of 50% Ac and 50% Tl, at 3.6×10¹⁴ cations/cm²", "family": "thinner and thicker dipole layers between amorphous silica and largely crystalline hafnia", "design": {"dopant": "Ac", "codopant": "Tl", "share": 50, "cations": 4}, "added_cations_1e14_per_cm2": {"Ac": 1.81, "Tl": 1.81}, "method": "Learned potentials made this structure. NEP89 quenched the two films, and PET-MAD relaxed them, and then, with every mass set to 25 u, melted the middle of the stack at 5000 K, held it at 3200 K for 4.5 ps, cooled it to 1400 K in 9 ps and then to 100 K, and relaxed it. r²SCAN at 500 eV (PAW, Γ point, dipole correction) then relaxed it for up to 12 steps, towards 0.12 eV/Å. Atoms tagged 0 stayed where the potentials put them, and those tagged 2 moved as one body. The undoped stacks' and crystalline oxides' values were calculated beforehand in the DFT code, with the same PAW files. A threshold shift is the vacuum step of a blank, which is the same stack with a layer of HfO₂, less this stack's. The blank's layer has as many cations as this one. What HSE06 adds to the blank is taken from a blank with eight. No cell was tested for whether bonds still join the silica to the hafnia.", "check_against_measurements": "At this dose the method failed its check. With La, Al and Y, mean shifts from the blank were 0.165 V off, where predicting no shift gives 0.166, though the three came out in the measured order. From the stack with no layer, which wasn't the check's zero, they were 0.05 V off. The measured values were interpolated or scaled from other doses, and the other elements and quantities are unchecked at this one. No measured shift was compared for Ac. No measured shift was compared for Tl.", "limits": "There is no silicon channel, gate metal or fixed charge, and the layer was put at the interface by hand. The potentials have no explicit long-range electrostatics. PET-MAD's energies favour large dipoles more than r²SCAN's do, so it probably exaggerates differences between layers. The slab's free faces can set its gap. The melt's height is fixed by an assumed volume for each oxide, which the added thickness mostly repeats.", "note": "This is one small glass. Its step scatters from glass to glass by 0.6 to 1.2 V, depending on the layer, so only the mean of many is a prediction. A state's shares are as the DFT code divides it among the atoms, and another division would give other shares.", "zero_of_the_shifts": "The blank only adds HfO₂ to HfO₂, which should shift nothing, yet its vacuum step lies 0.21 ± 0.05 V from that of the stack with no layer, for an unknown cause. So the zero of these shifts is unsure by about that much, and those from the blank were mostly more negative than the measured ones.", "threshold_shift_of_all_cells_V": {"mean": -0.551, "standard_error": 0.073, "cells": 127, "mean_from_the_stack_with_no_layer": -0.332}, "r2SCAN": {"vacuum_step_hafnia_less_silica_eV": -1.952, "slab_gap_eV": 2.985, "highest_filled_state_shares": {"Si": 0.0, "O": 0.71, "Hf": 0.04, "Ac": 0.01, "Tl": 0.23}, "lowest_empty_state_shares": {"Si": 0.0, "O": 0.36, "Hf": 0.64, "Ac": 0.0, "Tl": 0.0}, "threshold_shift_V": -0.217, "largest_force_left_eV_per_angstrom": 0.115, "dopants": {"Ac": {"effective_coordination_number": 6.05, "oxygen_bond_angstrom": 2.539, "share_of_its_oxygens_on_Si": 0.14, "share_of_its_oxygens_on_Hf": 1.0}, "Tl": {"effective_coordination_number": 1.63, "oxygen_bond_angstrom": 2.507, "share_of_its_oxygens_on_Si": 0.33, "share_of_its_oxygens_on_Hf": 1.0}}, "Si_O_Si_bridges": 45, "oxygens_on_one_Si": 6, "O_O_bonds": 0}, "structure_from_the_learned_potentials": {"cell_angstrom": [10.5, 10.5, 28.0], "elements": "Si Si O O Si O Si O Si Si O O O O O O Si O O Si O O Si O O O O O Si O O O O Si O O Si Si O O Si O Si Si O O Si Si O O O O O O Si O O O O O O O Si O O Si O Si Si O O Si O O O O O O Hf O Hf O O O Hf O O O O O O O Hf O O Hf O O O Hf O Hf Hf Hf Hf O Hf O Hf Hf O Hf O O O O O Hf O O Hf Hf O O Hf Hf O O O O O O O O O Hf Hf O O O Hf O Hf Hf O Ac O Ac O Tl Tl O", "tags": "01010000111000011101111001001111111001100001110001010110001110011110111022211112211121111122122211112122122121122121211221212111121112221121111211111111", "positions_angstrom": [[4.026, 0.804, 5.974], [8.145, 3.726, 11.831], [7.85, 9.579, 5.128], [7.866, 3.96, 8.276], [6.425, 9.243, 5.885], [7.815, 1.216, 8.341], [9.622, 6.257, 5.803], [5.628, 2.714, 8.621], [4.474, 7.818, 11.738], [2.815, 2.454, 10.516], [1.375, 5.51, 11.484], [0.784, 2.546, 5.283], [5.471, 4.987, 5.334], [0.204, 5.222, 5.102], [9.85, 6.064, 7.421], [7.922, 6.349, 9.732], [7.246, 2.602, 8.958], [1.979, 10.019, 9.498], [6.724, 6.075, 7.395], [7.152, 5.364, 8.72], [10.482, 4.356, 9.56], [3.673, 3.783, 10.132], [0.543, 4.177, 11.08], [9.876, 7.841, 5.456], [8.093, 5.905, 5.293], [4.55, 9.388, 11.283], [2.8, 4.302, 5.222], [1.184, 4.244, 7.295], [7.432, 6.67, 11.257], [6.082, 0.994, 12.245], [1.521, 6.345, 9.009], [2.27, 1.998, 9.07], [6.293, 5.057, 15.376], [4.711, 4.018, 8.919], [5.755, 5.093, 9.516], [3.598, 0.368, 7.507], [8.024, 10.09, 8.251], [2.02, 6.673, 10.537], [5.962, 7.196, 11.61], [4.524, 2.376, 5.818], [1.084, 0.961, 5.586], [5.212, 10.276, 5.501], [9.383, 9.387, 5.697], [8.734, 9.315, 10.932], [9.738, 3.966, 11.968], [3.665, 1.374, 11.339], [1.238, 4.073, 5.683], [2.177, 0.593, 8.296], [4.113, 4.438, 7.474], [5.984, 2.098, 14.745], [6.049, 7.687, 5.487], [3.623, 6.849, 10.713], [2.629, 0.649, 5.105], [7.704, 9.489, 9.71], [6.918, 1.534, 13.538], [6.734, 9.429, 7.487], [9.28, 9.691, 7.303], [1.032, 0.646, 7.174], [7.634, 2.896, 10.526], [1.532, 2.933, 11.373], [1.497, 8.034, 11.195], [10.432, 10.447, 5.004], [4.257, 4.004, 5.917], [8.75, 0.023, 11.942], [7.545, 5.238, 12.032], [1.069, 9.534, 10.771], [10.119, 9.305, 10.096], [0.467, 5.274, 8.315], [4.619, 0.299, 12.111], [8.445, 7.873, 11.69], [4.23, 10.462, 13.627], [6.55, 6.152, 5.8], [5.478, 9.796, 22.184], [7.943, 8.377, 20.841], [2.928, 9.92, 22.297], [1.101, 5.286, 14.953], [9.342, 2.871, 19.2], [0.26, 1.056, 20.282], [4.09, 1.128, 18.618], [10.451, 9.948, 22.34], [9.779, 1.374, 21.987], [3.927, 7.729, 13.28], [0.172, 8.165, 20.274], [5.173, 1.728, 17.142], [9.546, 4.711, 21.854], [2.612, 6.595, 18.566], [0.665, 4.308, 17.453], [5.794, 4.254, 17.83], [8.21, 4.521, 16.948], [0.262, 4.907, 20.219], [3.039, 6.578, 22.225], [7.968, 4.525, 20.67], [6.607, 3.149, 16.386], [0.543, 3.036, 22.134], [8.412, 6.403, 22.315], [6.699, 9.982, 20.614], [7.76, 2.847, 13.099], [2.013, 8.071, 16.05], [5.337, 8.045, 20.082], [1.513, 6.084, 16.682], [5.507, 1.321, 20.378], [4.067, 8.35, 18.353], [4.182, 8.26, 21.735], [1.872, 3.032, 20.608], [9.396, 1.141, 18.297], [2.695, 8.287, 20.321], [1.584, 9.983, 20.691], [7.738, 7.947, 16.807], [4.234, 1.074, 21.988], [1.034, 9.897, 16.566], [10.272, 9.631, 15.082], [9.605, 8.052, 21.892], [0.352, 6.463, 22.196], [10.321, 9.634, 18.164], [2.773, 4.825, 20.38], [7.972, 1.735, 16.998], [5.76, 1.764, 22.996], [3.973, 4.889, 18.412], [4.618, 8.91, 16.338], [8.63, 2.983, 22.696], [6.908, 6.352, 20.797], [9.527, 4.712, 18.418], [8.018, 0.893, 21.266], [3.187, 4.874, 16.586], [4.302, 4.961, 21.889], [3.424, 9.081, 14.795], [7.887, 0.452, 14.273], [0.114, 2.044, 14.073], [5.292, 5.109, 20.196], [3.459, 3.038, 22.058], [2.45, 0.248, 15.478], [7.907, 6.42, 18.94], [3.131, 2.967, 18.774], [5.531, 6.79, 22.171], [2.712, 1.169, 20.466], [1.666, 6.487, 20.626], [6.802, 6.073, 16.988], [7.954, 10.071, 18.787], [5.991, 4.316, 22.676], [5.32, 9.975, 18.738], [9.976, 0.344, 13.525], [5.081, 6.707, 17.777], [8.949, 8.167, 18.405], [6.82, 2.83, 21.756], [0.434, 1.352, 17.056], [6.7, 10.233, 16.362], [0.982, 10.35, 12.152], [1.623, 2.879, 15.529], [10.261, 6.751, 17.728], [9.949, 6.633, 13.898], [4.472, 4.959, 13.819], [2.679, 10.074, 18.375]]}, "structure_after_r2SCAN": {"cell_angstrom": [10.5, 10.5, 28.0], "elements": "Si Si O O Si O Si O Si Si O O O O O O Si O O Si O O Si O O O O O Si O O O O Si O O Si Si O O Si O Si Si O O Si Si O O O O O O Si O O O O O O O Si O O Si O Si Si O O Si O O O O O O Hf O Hf O O O Hf O O O O O O O Hf O O Hf O O O Hf O Hf Hf Hf Hf O Hf O Hf Hf O Hf O O O O O Hf O O Hf Hf O O Hf Hf O O O O O O O O O Hf Hf O O O Hf O Hf Hf O Ac O Ac O Tl Tl O", "tags": "01010000111000011101111001001111111001100001110001010110001110011110111022211112211121111122122211112122122121122121211221212111121112221121111211111111", "positions_angstrom": [[4.026, 0.804, 5.974], [8.118, 3.674, 11.821], [7.85, 9.579, 5.128], [7.863, 3.955, 8.27], [6.425, 9.243, 5.885], [7.815, 1.216, 8.341], [9.622, 6.257, 5.803], [5.628, 2.714, 8.621], [4.46, 7.739, 11.708], [2.802, 2.43, 10.517], [1.352, 5.49, 11.48], [0.784, 2.546, 5.283], [5.471, 4.987, 5.334], [0.204, 5.222, 5.102], [9.85, 6.064, 7.421], [7.929, 6.319, 9.738], [7.24, 2.598, 8.946], [1.958, 10.021, 9.487], [6.724, 6.075, 7.395], [7.147, 5.356, 8.715], [10.463, 4.354, 9.551], [3.686, 3.747, 10.147], [0.514, 4.164, 11.072], [9.876, 7.841, 5.456], [8.093, 5.905, 5.293], [4.478, 9.311, 11.247], [2.8, 4.302, 5.222], [1.184, 4.244, 7.295], [7.433, 6.629, 11.261], [6.038, 0.906, 12.16], [1.538, 6.321, 9.006], [2.272, 2.0, 9.061], [6.165, 4.916, 15.29], [4.706, 4.009, 8.921], [5.752, 5.086, 9.511], [3.598, 0.368, 7.507], [8.024, 10.09, 8.251], [2.052, 6.616, 10.532], [5.982, 7.197, 11.621], [4.524, 2.376, 5.818], [1.084, 0.961, 5.586], [5.212, 10.276, 5.501], [9.383, 9.387, 5.697], [8.768, 9.223, 10.9], [9.705, 3.935, 11.956], [3.605, 1.32, 11.36], [1.238, 4.073, 5.683], [2.177, 0.593, 8.296], [4.113, 4.438, 7.474], [5.93, 1.944, 14.673], [6.049, 7.687, 5.487], [3.665, 6.713, 10.699], [2.629, 0.649, 5.105], [7.743, 9.428, 9.687], [6.879, 1.434, 13.453], [6.734, 9.429, 7.487], [9.28, 9.691, 7.303], [1.032, 0.646, 7.174], [7.622, 2.861, 10.513], [1.508, 2.918, 11.35], [1.646, 8.016, 11.18], [10.432, 10.447, 5.004], [4.257, 4.004, 5.917], [8.774, -0.025, 11.855], [7.504, 5.184, 12.021], [1.099, 9.47, 10.763], [10.166, 9.132, 10.105], [0.467, 5.274, 8.315], [4.569, 0.214, 12.085], [8.468, 7.808, 11.713], [4.234, 10.338, 13.614], [6.55, 6.152, 5.8], [5.295, 9.617, 22.088], [7.76, 8.198, 20.745], [2.745, 9.741, 22.201], [0.822, 5.246, 14.914], [9.216, 2.713, 19.143], [0.079, 0.872, 20.196], [3.957, 0.956, 18.521], [10.268, 9.769, 22.244], [9.596, 1.194, 21.891], [3.901, 7.62, 13.245], [-0.026, 7.964, 20.179], [5.07, 1.55, 17.074], [9.364, 4.532, 21.758], [2.462, 6.417, 18.501], [0.533, 4.176, 17.424], [5.639, 4.108, 17.733], [8.073, 4.364, 16.862], [0.074, 4.754, 20.138], [2.856, 6.398, 22.129], [7.785, 4.346, 20.574], [6.497, 2.994, 16.314], [0.36, 2.857, 22.038], [8.229, 6.224, 22.219], [6.516, 9.802, 20.518], [7.692, 2.783, 13.07], [1.946, 7.947, 16.07], [5.144, 7.816, 19.986], [1.338, 5.983, 16.615], [5.324, 1.142, 20.282], [3.891, 8.174, 18.225], [4.0, 8.081, 21.639], [1.69, 2.853, 20.512], [9.249, 0.974, 18.239], [2.512, 8.108, 20.225], [1.401, 9.804, 20.595], [7.583, 7.782, 16.755], [4.052, 0.894, 21.892], [0.906, 9.758, 16.524], [10.134, 9.43, 15.058], [9.422, 7.873, 21.796], [0.169, 6.284, 22.1], [10.184, 9.462, 18.12], [2.59, 4.646, 20.284], [7.861, 1.585, 16.927], [5.577, 1.584, 22.9], [3.801, 4.714, 18.297], [4.492, 8.793, 16.257], [8.447, 2.804, 22.6], [6.726, 6.172, 20.702], [9.372, 4.558, 18.344], [7.835, 0.714, 21.17], [3.01, 4.733, 16.473], [4.119, 4.781, 21.793], [3.301, 8.975, 14.72], [7.823, 0.322, 14.163], [-0.08, 1.91, 14.041], [5.115, 4.91, 20.105], [3.276, 2.858, 21.962], [2.282, 0.108, 15.364], [7.754, 6.242, 18.865], [2.991, 2.788, 18.682], [5.348, 6.61, 22.076], [2.53, 0.99, 20.37], [1.483, 6.308, 20.531], [6.64, 5.916, 16.913], [7.792, 9.909, 18.706], [5.808, 4.137, 22.58], [5.144, 9.782, 18.705], [9.922, 0.182, 13.498], [4.898, 6.538, 17.65], [8.78, 8.018, 18.352], [6.637, 2.651, 21.66], [0.304, 1.194, 17.034], [6.587, 10.082, 16.22], [0.982, 10.263, 12.158], [1.438, 2.777, 15.498], [10.1, 6.598, 17.666], [9.299, 6.336, 14.265], [4.346, 4.872, 13.719], [2.531, 9.914, 18.259]]}, "run_times": ["melt and quench of 2 cells with the learned potential PET-MAD, 64 runs (152 atoms): 2,760 to 8,044 s each on 4 vCPUs (AMD EPYC).", "r²SCAN relaxation, 127 runs (152 atoms): 263 to 1,882 s each on 16 vCPUs (AMD EPYC, Intel Xeon).", "HSE06 single point, 4 runs (152 atoms): 665 to 1,235 s each on 16 vCPUs (AMD EPYC, Intel Xeon)."]}